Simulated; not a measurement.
{"formula": "ZnSc2S4", "space_group": "Fd-3m", "property": "point defect", "of": {"defect": "Sc on Zn's site"}, "method": {"name": "HSE06 supercell at one k-point, with the atoms held where r²SCAN left them after a search in PBEsol, and corrected for its size", "program": "VASP 6.6.1, with our DFT code for the band gap and the permittivities, and pydefect 0.10.1 for the correction", "known_error": "This sort of defect wasn't checked systematically, but donors' levels deeper than 0.1 eV were 0.3 eV from measured ones on average, and anion vacancies' 0.5 eV."}, "notes": ["Charges from +1 to −1 were calculated, in a supercell of 56 atoms whose images lie 10.5 Å apart. There, at one mean-value k-point, away from Γ, VASP relaxed nine defect structures with PBEsol, and then, with r²SCAN, the best at each charge that the defect held. A relaxation stops, often at its first step in the second functional, once it is predicted to gain under 4 meV more in the first or 8 meV in the second, and that gain is counted. One that runs out of steps may have up to 50 meV left. The size correction (after Kumagai and Oba) uses a static permittivity of 15.4.", "Only the nearest neighbours are listed, so longer bonds may be left out.", "A shallow level's depth isn't the hybrid's own, since the model takes its mass and permittivity from the study in r²SCAN."], "caution": "Some of these results are doubtful; see the notes after them.", "values": {"host_band_gap_eV": 1.57, "stable_charges": [1, 0], "transition_levels": [{"charges": "+1/0", "above_valence_band_eV": 1.55, "below_conduction_band_eV": 0.02, "kind": "shallow donor"}]}, "structure": {"origin_choice": 2, "cell": {"a": 10.491}, "sites": [["Zn", "8a", 0.125, 0.125, 0.125], ["Sc", "16d", 0.5, 0.5, 0.5], ["S", "32e", 0.2545, 0.2545, 0.2545]], "relaxed_in": "r²SCAN", "starting_structure": "a calculated one from the Materials Project"}, "ground_state": {"method": "r²SCAN", "program": "our DFT code", "energy_above_hull_meV_per_atom": 3, "magnetic_order": "none"}, "notes_on_the_results": {"notes": ["VASP then ran HSE06 on two of the defect's structures and on the perfect cell, with the atoms held. Those are the states that were stable in r²SCAN or might become so, with any other spin that lay lowest in PBEsol but that neither of the two could hold, and the hybrid hasn't tested any other charge. The valence-band top is the perfect cell's highest level, moved by r²SCAN's step from its k-point to the true top, and the gap of 1.6 eV is HSE06's by our DFT code.", "As the Fermi level rises through the gap, the defect's charge goes from +1 to 0. (+1/0) is shallow: no deeper state of its electron was found, and a hydrogen-like model with a calculated band mass of 0.32 free-electron masses binds it by roughly 0.018 eV. No negative state was found to be stable in the gap.", "Counting from the valence-band top, the study from r²SCAN's energies, in the same gap, has (+1/0) shallow, about 0.018 eV from the conduction-band bottom by a hydrogen-like model.", "At a charge of +1, it has 4 S at 2.42 Å, where Zn had 4 S at 2.35 Å.", "In HSE06 some of the charge is in a band at a charge of 0, so that state is left out.", "Where Sc has a partly filled d or f shell, its levels are less sure, since its structures and spins come from semilocal functionals, and a hybrid too can misplace such a shell. At a charge of −1 the extra electrons spread widely from each of the search's usual starting structures that settled in PBEsol, whose conduction band lies too low. So three distorted starting structures were relaxed again at a k-point where that band lies 0.83 eV higher. None gave a settled structure with those electrons localised in the gap. A DX centre isn't ruled out.", "These further numbers aren't settled. A state at a charge of 0 isn't counted, since some of the charge is in a band. If it is counted, then by HSE06's own states, at +1 and 0, (+1/0) lies 0.41 eV inside the conduction band. The energy of so spread an electron depends on the cell. At its one k-point, the perfect crystal's lowest empty level lies 0.59 eV above the conduction-band bottom, and the electron gains up to 0.11 eV by exchange with itself.", "The remaining notes are on the crystal's structure and ground state.", "Learned potentials relaxed some other structures of this formula and put them higher, and DFT didn't calculate them, so one may still be lower.", "At its size, the gap in r²SCAN is typically 20 to 40% too narrow, by our tests, and can be under half the real one."]}, "run_times": {"this_property": ["Our DFT code, r²SCAN single point (14 atoms, 3×3×3 k-mesh): 7 s on 4 vCPUs (AMD EPYC).", "Our DFT code, HSE06 single point (14 atoms, 4×4×4 k-mesh): 33 s on 16 vCPUs (AMD EPYC).", "Our DFT code, r²SCAN single point with band energies (14 atoms, 4×4×4 k-mesh, bands at 4 k-points): 10 s on 4 vCPUs (AMD EPYC).", "Our DFT code, r²SCAN DFPT Γ-point phonons, permittivity and Born charges with their ground state (14 atoms, 5×5×5 k-mesh, further k-points of its own for the field's response): 49 s on 16 vCPUs (AMD EPYC).", "pydefect, finite-size charge corrections, 9 runs: 2 to 4 s each on 4 vCPUs, summing to 25 s.", "Its runs, timed or not, include those on the perfect crystal, and the semilocal search for the defect's structures."]}}